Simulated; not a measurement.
{"formula": "NiCr2S4", "space_group": "C2/m", "property": "vacancy", "of": {"defect": "S vacancy", "site": ["S", "4i", 0.3656, 0, 0.0214], "charge": 0}, "method": {"name": "r²SCAN supercell, relaxed in a fixed cell", "program": "dft", "known_error": "In 25 pure metals the vacancy's energy was 0.3 eV from the measured one on average and up to 1.1 eV off, and five vacancies other than O's in compounds with a gap were 0.2 to 1.1 eV too low; no alloy or metallic compound was checked, and of magnetic compounds only two oxides, whose O vacancies were 0.3 and 0.9 eV too high."}, "notes": ["It is in an antiferromagnetic supercell of 70 atoms that repeats every 10.6 Å.", "In the compound the chemical potential of S is at most its element's, and wherever it is lower, the vacancy costs less by as much.", "This functional tends to spread electrons that may really be localised, with a distortion and a deep level, and no starting structure was made to localise a single one.", "Only the neutral defect was calculated, though in a crystal with a gap a charged one may cost less.", "An element's sites are numbered in the order in which the structure lists them.", "The remaining notes are on the crystal's structure and ground state.", "A real form can lie above another if it is made at high pressure or temperature. DFT can also misrank two forms, as r²SCAN puts rutile above anatase, and hcp Co above bcc.", "A non-collinear magnetic order, of which none was calculated, may be lower.", "r²SCAN's large moments can open a gap in a chalcogenide or pnictide of Fe, Co or Ni that is really a metal, as FeSe is, though a real gap may also be over twice as wide.", "r²SCAN can choose the wrong magnetic order, or give one to a crystal that really has none."], "caution": "The crystal's structure or ground state is in some doubt; see the notes after the results.", "structure": {"cell": {"a": 12.468, "b": 3.445, "c": 5.898, "beta": 116.99}, "sites": [["Ni", "2a", 0, 0, 0], ["Cr", "4i", 0.262, 0, 0.2818], ["S", "4i", 0.1208, 0, 0.4474], ["S", "4i", 0.3656, 0, 0.0214]], "relaxed_in": "r²SCAN", "starting_structure": "a measured one from the Crystallography Open Database"}, "values": {"formation_energy_with_its_atom_put_in_its_element_eV": 2.74, "the_same_with_no_atom_moved_eV": 3.11, "element_as": "orthorhombic S₈ (space group Fddd)", "change_of_net_moment_muB": null}, "ground_state": {"method": "r²SCAN", "program": "dft", "energy_above_hull_meV_per_atom": 10, "magnetic_order": "antiferromagnetic", "kind_of_order_is_decided_in_this_method": false}, "notes_on_the_results": {"notes": ["Of the sites that DFT relaxed, the cheapest is S2.", "Relaxing moves the nearest atoms: 3 Cr by 0.10 Å outwards on average; 2 Ni by 0.16 Å outwards.", "It has a net moment of 1.72 μB. This cell's electrons don't divide between the spins in whole numbers, as a lone defect's would, so its moment is unsure. The crystal's gap in r²SCAN is 0.44 eV, and the vacancy leaves 1.0 electrons in the conduction band or near it. In so small a cell, the vacancy's energy can lie 0.5 eV from a lone one's.", "A learned potential (PET-OMat) gave DFT its first guesses, and found no other low minimum by pushing the atoms around this vacancy. Also relaxed: S1, 0.09 eV higher (its largest move is Ni's 0.16 Å).", "The remaining notes are on the crystal's structure and ground state.", "The crystal lies 10 meV per atom above another structure of this formula, one from our own calculations in space group I4_1md.", "The magnetic order is undecided, since the lowest states are too close to rank with confidence."]}, "run_times": {"this_property": ["The learned potential PET-OMat, relaxations of a supercell with a vacancy (69 atoms, 2 defect positions): 36 s on 16 vCPUs (AMD EPYC).", "r²SCAN relaxation in a fixed cell, 3 runs (12 k-points, spin-polarised): from 67 s (70 atoms, 4 steps) to 84 s (69 atoms, 4 steps) on 16 vCPUs (AMD EPYC), summing to 3.7 min.", "r²SCAN single point, 7 runs (spin-polarised): from 32 s (14 atoms, 180 k-points) to 3.1 min (69 atoms, 36 k-points) on 16 vCPUs (AMD EPYC), summing to 8.9 min.", "r²SCAN single point (14 atoms, 60 k-points, spin-polarised): 12 s on 4 vCPUs (AMD EPYC).", "Together these used 3.5 vCPU-hours.", "Its runs, timed or not, include those on the perfect crystal, but not any shared ones behind its element's energy."]}}